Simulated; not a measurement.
{"formula": "BaSr2O3", "space_group": "P-3m1", "property": "self-trapping of a carrier as a small polaron", "of": {"carrier": "electron"}, "method": {"name": "r²SCAN supercell at one k-point, searched from several distortions in PBEsol, with the carrier's self-interaction avoided by taking its energy from an orbital of the distorted, neutral cell and its forces from a run with a twentieth of it", "program": "VASP 6.6.1, with our DFT code for the permittivities", "known_error": "In 34 cases in oxides and halides, of which only three were free holes, it agreed with measurement on whether a carrier traps itself."}, "notes": ["A starting distortion around a single atom was calculated for Ba and Sr, and for no other element.", "The remaining notes are on the crystal's structure and ground state.", "The gap in r²SCAN is typically 20 to 30% too narrow, by our tests."], "structure": {"cell": {"a": 3.731, "c": 9.195}, "sites": [["Ba", "1a", 0, 0, 0], ["Sr", "2d", "1/3", "2/3", 0.3404], ["O", "1b", 0, 0, 0.5], ["O", "2d", "1/3", "2/3", 0.8189]], "relaxed_in": "r²SCAN", "starting_structure": "a calculated one from the Open Quantum Materials Database"}, "values": {"trapping_energy_eV": 0.0}, "ground_state": {"method": "r²SCAN", "program": "our DFT code", "energy_above_hull_meV_per_atom": 20, "magnetic_order": "none"}, "notes_on_the_results": {"notes": ["The supercell has 54 atoms, and its images lie 11.2 Å apart. In that cell, at one mean-value k-point, away from Γ, VASP relaxed three starting distortions with PBEsol, in which none bound the electron, and then the likeliest of them with r²SCAN. In r²SCAN, at that k-point, the undistorted cell's lowest empty orbital is 73% on Ba and 24% on Sr, counting only what lies within spheres about the atoms, which would miss much of it if it is s-like.", "No self-trapped electron was found. From the likeliest starting structure it spread too far to count as localised in both functionals, even when the forces that it exerts on the atoms were artificially increased. So the trapping energy is given as 0. A large polaron, wider than the cell, isn't ruled out."]}, "run_times": {"this_property": ["Our DFT code, r²SCAN single point (6 atoms, 72 k-points): 3 s on 4 vCPUs (Intel Xeon 6975P-C).", "Our DFT code, r²SCAN DFPT Γ-point phonons, permittivity and Born charges with their ground state (6 atoms, 72 k-points, further k-points of its own for the field's response): 23 s on 4 vCPUs (Intel Xeon Platinum 8488C)."]}}